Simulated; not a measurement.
{"formula": "Zr2InC", "space_group": "P6_3/mmc", "property": "relaxed structure and ground state", "method": {"name": "LDA", "program": "dft", "in_general": "The crystal is relaxed with density functional theory in a plane-wave PAW code, using LDA, the local density approximation, with spin. DFT starts from a learned potential's guess (PET-MAD or PET-OMat) where that lies near the starting structure, and from the starting structure too where the guess goes far. A few collinear magnetic orders are tried wherever a moment survives, and the relaxation keeps the starting symmetry unless such an order lowers it. All this is at 0 K, for perfectly ordered crystals, without zero-point energy, spin–orbit coupling, a Hubbard U or long-range dispersion forces.", "caveats": ["Its PAW files were made for PBE, and in tests two programs' LDA formation energies typically differed by 0.01 eV per atom, and by 0.02 in oxides."]}, "structure": {"cell": {"a": 3.308, "c": 14.781}, "sites": [["Zr", "4f", "1/3", "2/3", 0.5829], ["In", "2c", "1/3", "2/3", 0.25], ["C", "2a", 0, 0, 0]], "relaxed_in": "LDA", "starting_structure": "a calculated one from the Materials Project", "before_relaxation": {"space_group": "P6_3/mmc", "cell": {"a": 3.363, "c": 15.034}, "sites": [["Zr", "4f", "1/3", "2/3", 0.5823], ["In", "2c", "1/3", "2/3", 0.25], ["C", "2a", 0, 0, 0]]}}, "values": {"volume_Å3_per_atom": 17.51, "density_g_per_cm3": 7.33, "formation_energy_eV_per_atom": -0.787, "band_gap_eV": 0.0, "magnetic_order": "none"}, "notes_on_the_results": {"notes": ["Relaxed Zr₂InC: space group P6_3/mmc, 8 atoms in the primitive cell, 17.51 Å³ per atom, 7.33 g/cm³", "Neighbours: Zr has 3 C at 2.27 Å, 9 Zr (3 at 3.11 and 6 at 3.31 Å) and 3 In at 3.12 Å. In has 6 Zr at 3.12 Å and 6 In at 3.31 Å [anticuboctahedron]. C has 6 Zr at 2.27 Å [CZr₆ octahedron, angles 86 to 94°].", "Formation energy: −0.787 eV per atom, from ω-Zr (space group P6/mmm; LDA puts this form 15 meV per atom lower than hcp Zr), tetragonal In (space group I4/mmm) and graphite (space group P6_3/mmc).", "Magnetism: no moments. No lower state came from starting with parallel spins.", "Band gap (LDA): none, so it is a metal. Its electrons could fill whole bands, but these overlap the next by at least 1.78 eV. The density of states at the Fermi level, averaged over about 0.1 eV, is 0.28 per eV per atom."]}, "run_times": {"this_calculation": ["LDA single point, 5 runs (8 atoms): from 7 s (98 k-points, spin-polarised) to 24 s (900 k-points) on 4 vCPUs, summing to 70 s.", "LDA relaxation (8 atoms, 363 k-points, 6 steps): 9 s on 4 vCPUs (AMD EPYC).", "LDA single point with band energies (8 atoms, 432 k-points, bands at 150 k-points): 14 s on 4 vCPUs (AMD EPYC).", "Together these used 6.2 vCPU-minutes."]}}